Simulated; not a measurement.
{"formula": "InSb2Se4Br", "space_group": "C2/m", "property": "relaxed structure and ground state", "method": {"name": "SCAN", "program": "VASP 6.6.1", "in_general": "The crystal is relaxed with density functional theory in VASP, a plane-wave PAW code, using SCAN, a meta-GGA functional, with spin. DFT starts from a learned potential's guess (PET-MAD or PET-OMat) where that lies near the starting structure, and from the starting structure too where the guess goes far. A few collinear magnetic orders are tried wherever a moment survives, and the relaxation keeps the starting symmetry unless such an order lowers it. All this is at 0 K, for perfectly ordered crystals, without zero-point energy, spin–orbit coupling, a Hubbard U or long-range dispersion forces. VASP gives the energies, forces and stresses, and our own optimiser moves the atoms and the cell, with the stress corrected for the finite cutoff."}, "values": {"volume_Å3_per_atom": 28.23, "density_g_per_cm3": 5.54, "formation_energy_eV_per_atom": -0.439, "band_gap_eV": 1.15, "least_direct_gap_eV": 1.26, "magnetic_order": "none"}, "structure": {"cell": {"a": 21.079, "b": 4.021, "c": 12.174, "beta": 118.9}, "sites": [["In", "4i", 0.164, 0, 0.4395], ["Sb", "4i", 0.204, 0, 0.091], ["Sb", "4i", 0.4518, 0, 0.2211], ["Se", "4i", 0.0378, 0, 0.2173], ["Se", "4i", 0.1791, 0, 0.8578], ["Se", "4i", 0.288, 0, 0.6549], ["Se", "4i", 0.4008, 0, 0.9768], ["Br", "4i", 0.3945, 0, 0.4685]], "relaxed_in": "SCAN", "starting_structure": "a measured one from the Crystallography Open Database", "before_relaxation": {"space_group": "C2/m", "cell": {"a": 20.772, "b": 4.002, "c": 11.939, "beta": 118.14}, "sites": [["In", "4i", 0.1627, 0, 0.44], ["Sb", "4i", 0.2023, 0, 0.092], ["Sb", "4i", 0.4529, 0, 0.2226], ["Se", "4i", 0.0384, 0, 0.2147], ["Se", "4i", 0.1798, 0, 0.859], ["Se", "4i", 0.2879, 0, 0.6554], ["Se", "4i", 0.4028, 0, 0.9772], ["Br", "4i", 0.3956, 0, 0.4654]]}}, "measured": ["Measured at an unlisted temperature: a = 20.772 Å, b = 4.002 Å, c = 11.939 Å and β = 118.14° (Wang and Hwu, Chemistry of Materials, 2007; COD 4001461). The relaxed volume is 3.2% larger. In the measured cell, the relaxed fractional coordinates put every atom within 0.06 Å of its measured place."], "notes_on_the_results": {"notes": ["Relaxed InSb₂Se₄Br: space group C2/m, 16 atoms in the primitive cell, 28.23 Å³ per atom, 5.54 g/cm³", "Neighbours: In has 4 Se (1 at 2.66, 1 at 2.73 and 2 at 2.74 Å) and 2 Br at 2.86 Å [InSe₄Br₂ octahedron, angles 88 to 94°]. Sb1 has 5 Se (1 at 2.63, 2 at 2.80 and 2 at 3.00 Å) [SbSe₅ square pyramid]. Sb2 has 5 Se (1 at 2.63, 2 at 2.72 and 2 at 3.16 Å). Se1 has 2 Sb at 2.72 Å and 1 In at 2.73 Å. Se2 has 5 Sb (1 at 2.63, 2 at 3.00 and 2 at 3.16 Å). Se3 has 3 In (1 at 2.66 and 2 at 2.74 Å). Se4 has 3 Sb (1 at 2.63 and 2 at 2.80 Å). Br has 2 In at 2.86 Å (90° apart). The shortest In–In distance is 3.77 Å.", "The strongest bonds, judged by their lengths, form layers, and the shortest contact between those is Se–Se at 3.46 Å.", "Formation energy: −0.439 eV per atom, from tetragonal In (space group I4/mmm), rhombohedral Sb (space group R-3m), trigonal Se (space group P3_121) and solid Br₂ (space group Cmce).", "Magnetism: no moments survive from a start with parallel spins.", "Band gap (SCAN): 1.15 eV, indirect, from a point near k = (0.5, 0, 0.05) to a point near k = (0.5, 0, −0.5). At their nearest, the two edges' k-points lie 0.27 Å⁻¹ apart. The least direct gap is 1.26 eV, at a point near k = (0.5, 0, 0.05). Here k is in the reciprocal axes of the conventional cell."]}, "run_times": {"this_calculation": ["VASP, SCAN single point (16 atoms, 15 k-points, spin-polarised, light settings): 8.9 min on 4 vCPUs (AMD EPYC).", "The learned potential PET-OMat, finite-difference Hessian to precondition DFT's relaxation, 2 runs (16 atoms): 11 to 14 s each on 4 vCPUs (AMD EPYC).", "VASP, SCAN relaxation, 2 runs (16 atoms): 16 min (15 k-points, 7 steps) and 18 min (48 k-points, 3 steps) on 16 vCPUs (AMD EPYC).", "VASP, SCAN single point with band energies (16 atoms, 24 k-points, bands at 97 k-points): 15 min on 16 vCPUs (AMD EPYC).", "Together these used 14 vCPU-hours."]}}